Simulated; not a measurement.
{"step": "cyclo[CCH(O)CHCHCH]* + O* → cyclo[CCCH(O)CHCH]* + OH*", "face": "Ru(10-15)", "about": "Part of a network of reactions for the thermal atomic layer deposition of Ru on itself. The slab was cut from the crystal at rev-vdW-DF2's lattice (a = 2.711, c = 4.276 Å), and is 7.2 Å thick, with its lowest 50% of atoms held. It has narrow (0001) terraces, between steps of both close-packed sorts. In rev-vdW-DF2's tests of this slab with Cl, CO and an adatom, a finer k-mesh than the energies' moved an energy of adsorption by up to 0.01 eV (0.6%), a wider cell (where the site was the same) by 0.01 eV (0.6%), and more held layers by 0.13 eV (7.0%), where the percentages are of those energies' mean size.", "method": "Plane-wave PAW DFT in our DFT code. rev-vdW-DF2 made the structures and vibrations, from starts that learned potentials proposed, and r²SCAN+rVV10, optB88-vdW and RPBE are single points on those structures. optB88-vdW is close kin to rev-vdW-DF2, so their agreement shows little, and RPBE has no dispersion, so it binds large fragments too weakly. A star marks what is adsorbed. Each fragment is alone in its cell on a clean face, where a film that grows is crowded and rough. Energies are electronic, with no zero-point energy unless they say so. The slab is Ru80, with its lowest 40 atoms held, in a cell of 1.35 nm² by 22.5 Å, with a dipole correction. Its k-mesh is 2×2 shifted for structures and 3×3 for energies, which are extrapolated from a Gaussian smearing of 0.2 eV. Each energy had a search for lower electronic states. rev-vdW-DF2's also tested for a magnet, and the other methods have spin only where it found one. Wavenumbers are with the slab held still, so by the reduced mass the stretch of a bond to one of its atoms is too low, by up to about half where that atom is much the lighter. Reactants and products are each at their lowest found, and apart, from runs that aren't among those timed here. Atoms count as bonded within 1.22 times the sum of their covalent radii plus 0.1 Å, and hollows of different stacking aren't told apart.", "search": "The learned potential PET-MAD began 18 scans and 40 guesses with the bonds half made, and refined the lowest, which it also tried at 24 other places. Another learned potential climbed from 32 copies of the lowest tops. DFT tried 3 of the lowest paths, and a lower one may exist. Moves between sites and conformers are taken to be faster than the step. One calculator jumped between all these structures, which is the likely cause of any warning on its trajectory's energy.", "known_errors": ["Against 15 barriers of small molecules on Ru, Rh, Ir and NiAl, derived from measurements (three are those of functionals that match molecular beams, one of them RPBE), the mean absolute error was 0.41 eV (46% of the mean size) in rev-vdW-DF2, 0.50 (55%) in r²SCAN+rVV10, 0.35 (39%) in optB88-vdW and 0.16 (18%) in RPBE. On average rev-vdW-DF2 put the 7 from the gas 0.56 eV (77%) too low, the 5 splittings on the surface 0.29 eV (31%) too low and the 3 recombinations 0.28 eV (22%) too high. In rev-vdW-DF2, 29 differences between them of over 0.2 eV (0.87 on average) were 58% off, and 86% had the right sign. So rev-vdW-DF2 missed our pass mark (0.2 eV and 25%, with differences under 50% off and 85% right in sign). RPBE met it. Trends between faces are barely tested. No measured case had a halogen, a precursor or a large ligand, or was on Mo or a silicide.", "A random 162 steps were searched again on PET-MAD alone, about three times as hard and from another seed. In rev-vdW-DF2 its top was over 0.1 eV lower (about 14% of a typical barrier) in 24, and that much higher in 11. Only 10 of the lower ones were converged saddles that lead to the products, and those were at most 0.5 eV lower.", "As a test of the program alone, VASP made r²SCAN+rVV10 single points on the same structures for 1099 steps of smaller fragments without spin. Its barriers differed from our DFT code's by a mean 0.004 eV (0.6% of their mean size), and by at most 0.03."], "outcome": "The top is a saddle that was converged on DFT's forces, with a negative curvature along its mode. DFT relaxations from its two sides gave the structures before and after it. Those could stop at 0.05 eV/Å, so either may be a shelf and no true minimum.", "top_above_the_reactants_eV": {"rev-vdW-DF2": 1.54, "r²SCAN+rVV10": 1.56, "optB88-vdW": 1.62, "RPBE": 1.71, "range": "0.17 eV, 11% of their mean size (0.08 eV without RPBE)"}, "reaction_energy_eV": {"rev-vdW-DF2": 0.25, "r²SCAN+rVV10": 0.23, "optB88-vdW": 0.3, "RPBE": 0.14, "range": "0.16 eV, 70% of their mean size (0.07 eV without RPBE)", "signs": "agree"}, "rates": {"about": "By transition-state theory, at kT/h over the highest in free energy of the top and the two sides, with no tunnelling, diffusion or count of equivalent paths. Where two fragments meet, a constant is per site, and is to be multiplied by both coverages. The adsorbate's atoms vibrate harmonically on a rigid slab, with imaginary modes and those under 50 cm⁻¹ raised to that, which understates the entropy of what is loosely bound.", "°C": [200, 300, 400], "forward": {"rev-vdW-DF2_zero_point_change_to_the_top_eV": -0.14, "rev-vdW-DF2_prefactor_over_the_top_at_300_°C_per_s": "5.5e+12", "log10_rate_constant_per_s": {"rev-vdW-DF2": [-2.2, 0.4, 2.3], "r²SCAN+rVV10": [-2.4, 0.3, 2.2], "optB88-vdW": [-3.0, -0.2, 1.7], "RPBE": [-4.1, -1.1, 1.0], "range": [1.9, 1.5, 1.3], "range_without_RPBE": [0.8, 0.6, 0.6]}}, "backward": {"rev-vdW-DF2_zero_point_change_to_the_top_eV": -0.11, "rev-vdW-DF2_prefactor_over_the_top_at_300_°C_per_s": "1.5e+12", "log10_rate_constant_per_s": {"rev-vdW-DF2": [-0.4, 1.8, 3.3], "r²SCAN+rVV10": [-0.8, 1.4, 3.0], "optB88-vdW": [-0.7, 1.5, 3.1], "RPBE": [-3.4, -0.7, 1.2], "range": [3.0, 2.5, 2.1], "range_without_RPBE": [0.4, 0.4, 0.3]}}}, "in_rev-vdW-DF2": {"apart": {"cyclo[CCH(O)CHCHCH]*": "O to 2 Ru; C to 2 Ru; C to 1 Ru (×3)", "O*": "O to 2 Ru", "OH*": "O to 2 Ru", "cyclo[CCCH(O)CHCH]*": "O to 2 Ru; C to 2 Ru (×2); C to 1 Ru (×2)"}, "along_the_path": {"before": {"eV_against_the_top_on_the_structures_mesh": -1.3, "parting_C5–H6_Å": 1.09, "forming_H6–O11_Å": 3.26, "bonded": "O to 2 Ru (×2); C to 2 Ru; C to 1 Ru (×3)"}, "top": {"eV_against_the_top_on_the_structures_mesh": 0.0, "parting_C5–H6_Å": 1.41, "forming_H6–O11_Å": 1.2, "bonded": "O to 2 Ru (×2); C to 2 Ru (×2); C to 1 Ru (×2)"}, "after": {"eV_against_the_top_on_the_structures_mesh": -0.31, "parting_C5–H6_Å": 2.14, "forming_H6–O11_Å": 0.99, "bonded": "O to 2 Ru (×2); C to 2 Ru (×2); C to 1 Ru (×2)"}}, "at_the_top": {"bonds_to_the_slab_Å": {"O1–Ru(s)": [2.03, 2.16], "C4–Ru(s)": [2.07, 2.17], "C5–Ru(s)": [2.24, 2.4], "C7–Ru(s)": [2.27], "C9–Ru(s)": [2.22], "O11–Ru(s)": [1.98, 2.08]}, "own_bonds_Å": {"O1–C2": 1.42, "C2–C4": 1.54, "C4–C5": 1.45, "C5–C7": 1.49, "C2–C9": 1.51, "C7–C9": 1.43, "H6–O11": 1.2}, "bader_charge_e": -1.81, "bader_charges_e": {"O1": -0.99, "C2": 0.51, "C4": -0.32, "C5": -0.35, "C7": -0.15, "C9": -0.12, "O11": -0.94}, "work_function_eV": {"clean": 4.87, "with_it": 4.61}, "d_band_centre_of_the_bonded_atoms_when_clean_eV": -1.45, "largest_move_of_a_slab_atom_Å": 0.13, "wavenumbers_cm-1": "1283i 145 243 248 289 296 318 336 376 420 497 531 566 627 715 737 791 883 890 957 975 1018 1029 1089 1151 1176 1229 1249 1264 1310 2856 2935 3056", "structure_Å": "O1 0.00 0.00 0.65; C2 -0.35 -1.18 1.35; H3 0.07 -1.09 2.38; C4 0.15 -2.48 0.68; C5 -0.92 -3.45 0.77; H6 -0.25 -4.68 0.89; C7 -2.12 -2.75 1.29; H8 -2.91 -3.27 1.85; C9 -1.86 -1.35 1.42; H10 -2.45 -0.70 2.08; O11 0.51 -5.55 0.58; Ru(s) -0.53 -0.09 -1.44; Ru(s) 1.85 0.14 -0.17; Ru(s) -0.24 -2.80 -1.43; Ru(s) 2.05 -2.56 -0.14; Ru(s) -2.26 -4.42 -0.74; Ru(s) -2.60 -1.67 -0.64; Ru(s) 0.05 -5.57 -1.44; Ru(s) 2.33 -5.26 -0.16"}}, "run_times": ["a search for a fragment's poses with the learned potential PET-MAD (90 atoms): 674 s on 16 vCPUs (AMD EPYC).", "a search for a step's saddles with the learned potential PET-MAD (91 atoms): 1,098 s on 16 vCPUs (AMD EPYC).", "rev-vdW-DF2 search for a saddle and its ends in our DFT code, with the learned potential PET-MAD choosing the steps, 2 runs (91 atoms): 608 to 1,636 s each on 16 vCPUs (AMD EPYC, Intel Xeon).", "rev-vdW-DF2 relaxation of a slab in our DFT code (80 atoms): 45 s on 16 vCPUs (AMD EPYC).", "rev-vdW-DF2 single point on a slab in our DFT code, with a search for lower electronic states, 3 runs (80 to 91 atoms): 29 to 577 s each on 16 vCPUs (AMD EPYC, Intel Xeon).", "r²SCAN+rVV10 single point on a slab in our DFT code, with a search for lower electronic states, 2 runs (80 to 91 atoms): 156 to 418 s each on 16 vCPUs (AMD EPYC, Intel Xeon).", "optB88-vdW single point on a slab in our DFT code, with a search for lower electronic states, 2 runs (80 to 91 atoms): 54 to 76 s each on 16 vCPUs (AMD EPYC).", "RPBE single point on a slab in our DFT code, with a search for lower electronic states, 2 runs (80 to 91 atoms): 37 to 74 s each on 16 vCPUs (AMD EPYC, Intel Xeon).", "searches for saddles and their ends with a learned potential, and not DFT (91 atoms): 21 s on one shared H100.", "rev-vdW-DF2 force constants of an adsorbate by finite differences in our DFT code, 2 runs (91 atoms): 674 to 1,626 s each on 16 vCPUs (AMD EPYC, Intel Xeon)."]}